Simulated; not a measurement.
{"formula": "Sr2DyNbO6", "space_group": "P2_1/c", "property": "point defect", "of": {"defect": "Li on Sr's site"}, "method": {"name": "r²SCAN supercell at one k-point, searched from several starting structures in PBEsol, corrected for its size, and set against HSE06's band edges", "program": "VASP 6.6.1, with our DFT code for the band edges and the permittivity, and pydefect 0.10.1 for the correction", "known_error": "Twenty-four acceptors' levels were 0.26 eV from measured ones on average, and mostly too deep, and localised holes were up to 0.8 eV too deep; formation energies were 0.5 eV off for Schottky and Frenkel pairs, nearly all in halides, and a like calculation of neutral oxygen vacancies was 0.8 eV off."}, "notes": ["Charges from +1 to −1 were calculated, in a supercell of 80 atoms whose images lie 11.6 Å apart. There, at one mean-value k-point, away from Γ, VASP relaxed nine defect structures with PBEsol, and then, with r²SCAN, the best at each charge that the defect held. A relaxation stops, often at its first step in the second functional, once it is predicted to gain under 4 meV more in the first or 8 meV in the second, and that gain is counted. One that runs out of steps may have up to 50 meV left. The size correction (after Kumagai and Oba) uses a static permittivity of 29 to 35 by axis.", "Aligned by the mean electrostatic potential, HSE06's valence-band top lies 0.75 eV below r²SCAN's, and its conduction-band bottom 0.32 eV above r²SCAN's, whose gap is 3.80 eV with the supercell's settings. The 4f electrons of Dy are held in the core, so any band edge, level or trapping that they would bring is left out. Unless it is said below, a deep level stays put while those edges move, so its depth changes by that edge's shift.", "The remaining notes are on the crystal's structure and ground state.", "Dy is calculated as trivalent, with its 4f electrons held in the core, so their moment and levels are left out. Its PAW file is pslibrary's, regenerated with an added f projector that was set by agreement with VASP.", "The gap in r²SCAN is usually too narrow, but the 4f levels that are left out, above all Pr's and Tb's, can really lie inside a wide gap, and make the real one narrower still."], "caution": "Some of these results are doubtful; see the notes after them.", "values": {"host_band_gap_eV": 4.87, "stable_charges": [1, 0, -1], "transition_levels": [{"charges": "+1/0", "above_valence_band_eV": null, "below_conduction_band_eV": null}, {"charges": "0/-1", "above_valence_band_eV": 1.03, "below_conduction_band_eV": 3.84, "kind": "hole localised at the defect"}], "formation_energy_with_fermi_level_at_valence_band_top_eV": {"+1": 1.48, "0": 2.16, "-1": 3.19}, "formation_energy_with_fermi_level_in_mid_gap_eV": 0.75, "growth_for_these_energies": {"favours_the_defect": "most", "chemical_potentials_from_elements_at_0_K_eV": {"Li": -2.74, "Sr": -5.42}, "in_equilibrium_with": ["O₂ gas at 1000 K and 1 bar", "solid Dy₁₁Nb₃O₂₄ (structure by analogy)", "solid Li₃NbO₄ from the Materials Project", "solid Sr₅Nb₄O₁₅ from the Materials Project"]}, "unpaired_electrons": {"+1": 0, "0": 1, "-1": 0}, "capture_of_a_carrier": {"charge_before": 0, "captures": "electron", "zero_phonon_line_eV": 3.84, "relaxation_energy_eV": 1.35, "mean_phonon_energy_meV": 54, "huang_rhys_factor": 24.9, "classical_barrier_to_nonradiative_capture_eV": 1.15, "emission_peak_if_radiative_eV": 2.49, "emission_width_at_300_K_eV": 0.72}}, "structure": {"cell": {"a": 5.806, "b": 5.887, "c": 10.067, "beta": 125.01}, "sites": [["Sr", "4e", 0.2583, 0.0375, 0.7496], ["Dy", "2a", 0, 0, 0], ["Nb", "2d", 0.5, 0, 0.5], ["O", "4e", 0.1837, 0.0243, 0.2654], ["O", "4e", 0.2676, 0.6968, 0.0416], ["O", "4e", 0.351, 0.2253, 0.0453]], "relaxed_in": "r²SCAN", "starting_structure": "a calculated one from the Open Quantum Materials Database"}, "ground_state": {"method": "r²SCAN", "program": "our DFT code", "energy_above_hull_meV_per_atom": 0, "magnetic_order_without_4f_moments": "none"}, "notes_on_the_results": {"notes": ["The level (+1/0) isn't settled, since if the localised hole comes out too deep, it comes out too near the valence band. The crossing (+1/−1) doesn't depend on that, and lies 0.85 eV above the valence-band top. At the level (0/−1) the hole is localised on a pair of O that were 2.79 Å apart. Its energy is taken from the orbital that it empties, in the distorted cell with that orbital filled, since r²SCAN would spread it out, and moves with the valence-band top from r²SCAN to HSE06.", "At a charge of −1, it has 4 O at 2.05 to 2.19 Å, where Sr had 8 O at 2.51 to 2.92 Å (of which 5 O are now 3.51 to 3.84 Å away), and lies 1.1 Å off the site. At a charge of +1, it has 4 O at 1.99 to 2.78 Å, where Sr had 8 O at 2.51 to 2.92 Å (of which 4 O are now 3.36 to 3.79 Å away), and lies 0.8 Å off the site, and 2 O atoms have moved 0.7 to 0.9 Å towards the defect's site, and two O have formed a bond of 1.51 Å. At a charge of 0 the defect has the localised hole. It is shared by two O, which close from 2.79 to 2.37 Å and hold 51% and 29% of its orbital.", "At a charge of 0 the defect can capture an electron from the conduction-band bottom, which frees 3.84 eV. The atoms then move, by 3.4 amu^½ Å in mass-weighted distance, and give 1.35 eV to phonons, so the emission peaks at 2.49 eV. Of that relaxation, 0.36 eV is the correction for the cell's size, mostly for the ions' polarisation beyond it. The motion and its forces are only those within the cell. By the forces that set off that motion, the phonons' mean energy is 54 meV, and so the Huang–Rhys factor is 25. That makes the band 0.64 eV wide at half its height in the cold, and 0.72 eV at 300 K. The two states' parabolas cross 1.2 eV up, which is the classical barrier to capture without light. Any error in HSE06's gap passes into these energies. Stiff modes rule the phonons' mean energy, so the Huang–Rhys factor is a lower bound. The electron is taken from its band's edge, though by this method it first traps itself in this crystal, by 0.33 eV, which would lower the zero-phonon line by as much. In our tests in GaN, this method's emission peaks were 0.15 to 0.9 eV too low.", "By this method a hole also traps itself in the perfect crystal, by 0.72 eV, so no more than the rest of its depth binds it to the defect.", "These numbers aren't settled, and are only for information. Counted from the valence-band top, the runs put the level (+1/0) at 0.68 eV.", "O₂ is taken as no richer than at 1000 K and 1 bar, and all else is at 0 K. With the Fermi level less than 1.68 eV below the conduction-band bottom its energy is below zero, so it would form until it had pushed the Fermi level back.", "The charge 0 is stable by only 0.17 eV, which is within this method's error, so it may not be stable at all. This Li has no valence electron left to give once the defect's charge is −1, so at +1 the further holes are on the host's atoms. Only the nearest neighbours are listed, so longer bonds may be left out. In such a compound of Nb, HSE06's gap may be too wide as well as too narrow, and the levels' depths err with it. The edges' error also passes into the formation energies of charged states, and of those with a shallow or localised carrier."]}, "run_times": {"this_property": ["Our DFT code, r²SCAN single point (20 atoms, 36 k-points): 15 s on 4 vCPUs (AMD EPYC).", "Our DFT code, HSE06 single point with band energies (20 atoms, 24 k-points, bands at 5 k-points): 1.9 min on 16 vCPUs (AMD EPYC).", "Our DFT code, r²SCAN single point with band energies (20 atoms, 64 k-points, bands at 4 k-points): 21 s on 4 vCPUs (AMD EPYC).", "Our DFT code, r²SCAN DFPT Γ-point phonons, permittivity and Born charges with their ground state (20 atoms, 36 k-points, 144-point k-mesh for the field's response in a reduced basis): 8.5 min on 16 vCPUs (AMD EPYC).", "pydefect, finite-size charge corrections, 17 runs: 2 to 3 s each on 4 vCPUs (AMD EPYC), summing to 41 s.", "Its runs, timed or not, include those on the perfect crystal, and any on an element, but not those behind its hull of competing phases."]}}